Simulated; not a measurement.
{"formula": "LaInSe2", "space_group": "Amm2", "property": "Raman spectrum", "method": {"name": "harmonic modes at Γ, from force constants by displacements in r²SCAN+rVV10, and Born charges and Raman tensors by perturbation theory in r²SCAN, with Placzek's formula for a powder's areas at 532 nm and 300 K, off resonance", "program": "The DFT code, with our own scripts for the modes, their symmetries and their areas", "known_error": "In our tests on 40 insulators, half of 110 measured Raman lines were met within 1.4%, and nine in ten within 7%; none of those crystals had an imaginary mode at Γ."}, "notes": ["Strongest means of largest area. Widths aren't calculated, and a narrow line may stand taller.", "A mode whose frequency is imaginary or zero has no Raman strength.", "Only a few kinds of bond are examined in naming a mode's motion, so it may also stretch others.", "A negative frequency is an imaginary one.", "Stability away from Γ wasn't calculated."], "caution": "Some of these results are doubtful; see the notes after them.", "structure": {"cell": {"a": 4.424, "b": 4.167, "c": 11.365}, "sites": [["La", "2a", 0, 0, 0], ["In", "2b", 0.5, 0, 0.2112], ["Se", "2a", 0, 0, 0.7139], ["Se", "2b", 0.5, 0, 0.4428]], "relaxed_in": "r²SCAN+rVV10", "starting_structure": "a calculated one from the Alexandria database"}, "values": {"lines_allowed_by_symmetry": 9, "strongest_line_cm-1": null, "strongest_line_percent_of_area": null, "strongest_line_efficiency_1e-9_per_cm_per_sr": null, "total_efficiency_1e-9_per_cm_per_sr": null, "lines": [{"frequency_cm-1": -20, "symmetry": "B2", "area_percent_of_strongest": null, "kinetic_energy_and_motion": "In 71%, La 18%; stretches In–Se"}, {"frequency_cm-1": 87, "symmetry": "B1", "area_percent_of_strongest": null, "kinetic_energy_and_motion": "Se 41%, In 30%, La 29%"}, {"frequency_cm-1": 101, "symmetry": "B1", "area_percent_of_strongest": null, "kinetic_energy_and_motion": "Se 59%, In 39%; stretches In–Se"}, {"frequency_cm-1": 110, "symmetry": "B2", "area_percent_of_strongest": null, "kinetic_energy_and_motion": "Se 88%; stretches In–Se"}, {"frequency_cm-1": 121, "symmetry": "A1", "area_percent_of_strongest": null, "kinetic_energy_and_motion": "Se 73%, La 22%"}, {"frequency_cm-1": 129, "symmetry": "A1", "area_percent_of_strongest": null, "kinetic_energy_and_motion": "La 43%, Se 33%, In 24%"}, {"frequency_cm-1": 146, "symmetry": "B2", "area_percent_of_strongest": null, "kinetic_energy_and_motion": "Se 64%, La 36%"}, {"frequency_cm-1": 151, "symmetry": "B1", "area_percent_of_strongest": null, "kinetic_energy_and_motion": "Se 62%, La 35%"}, {"frequency_cm-1": 203, "symmetry": "A1", "area_percent_of_strongest": null, "kinetic_energy_and_motion": "Se 55%, In 43%; stretches In–Se"}], "optical_modes_by_where_symmetry_allows_them": {"Raman and infrared": "3A1 + 3B1 + 3B2"}, "mean_electronic_permittivity": 15.24}, "ground_state": {"method": "r²SCAN+rVV10", "program": "dft", "energy_above_hull_meV_per_atom": 22, "magnetic_order": "none"}, "notes_on_the_results": {"notes": ["In r²SCAN+rVV10 the crystal has almost no gap, so any laser would be in resonance.", "In r²SCAN+rVV10 the least direct gap is only 0.60 eV, under our limit of 0.7 eV, below which a response of third order depends strongly on the gap, and may not be converged. So the lines' areas are unsettled, and nothing that rests on them counts as a value.", "By the unsettled areas, the line of largest area above 50 cm⁻¹, at 129 cm⁻¹ and of symmetry A1, has an efficiency of 35466 × 10⁻⁹ per cm and steradian, and 44% of the area of all the transverse lines above 50 cm⁻¹. Together, they have 79841 × 10⁻⁹ per cm and steradian.", "The line at 121 cm⁻¹ is 73% as strong as the strongest, so the calculation's error could make them change places.", "In the vibration at 129 cm⁻¹, with the largest move of an atom taken as 0.1 Å, the first-order changes of length include 0.00 to +0.02 Å for In–Se (2.63 to 3.04 Å long, and changing most at 2.63) and −0.05 to +0.04 Å for La–Se (3.11 to 3.25 Å long, and changing most at 3.25).", "For the three strongest lines by the unsettled areas, the sites with at least 15% of the kinetic energy are: La (43%), Se2 (27%) and In (24%) in the A1 line at 129 cm⁻¹; Se1 (73%) and La (22%) in the A1 line at 121 cm⁻¹; Se1 (77%) in the B2 line at 110 cm⁻¹. An element's sites are numbered in the structure's order.", "With a least direct gap of only 0.60 eV in r²SCAN+rVV10, the Raman strengths are rough, and in our test a gap of 1.2 eV gave ZnO the wrong strongest line. They grow fast as a gap narrows, so any error in the gap shows in them, and a laser of 2.33 eV that is near the real gap, or above it, gives other strengths, by resonance.", "An imaginary frequency means that in r²SCAN+rVV10 the crystal would distort along that vibration. Moving the atoms along the vibration at 20i cm⁻¹ would lower the space group to Pm.", "Polar modes are given at their transverse frequencies, with only the Raman area that is scattered within about 15 cm⁻¹ of those. Their longitudinal and oblique waves scatter at other frequencies, up to 214 cm⁻¹, and are left out of the lines, the total and the shares.", "The remaining notes are on the crystal's structure and ground state.", "In r²SCAN+rVV10, a gap as narrow as this crystal's is often half the real one, or less."]}, "run_times": {"this_property": ["r²SCAN+rVV10 finite-difference Γ-point phonons with their ground state, 2 runs (4 atoms): 78 s (420 k-points) and 2.9 min (1,440 k-points) on 16 vCPUs (Intel Xeon).", "r²SCAN DFPT permittivity and Born charges with their ground state (4 atoms, 420 k-points, further k-points of its own for the field's response): 45 s on 16 vCPUs (AMD EPYC).", "r²SCAN DFPT Raman tensors and χ⁽²⁾ with their ground state (4 atoms, 180 k-points, 10×10×10 k-mesh for the density and further k-points of its own for the field's response): 14 min on 16 vCPUs (Intel Xeon).", "Together these used 5.0 vCPU-hours."]}}